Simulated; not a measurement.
{"formula": "KBaAmO4", "space_group": "I4mm", "property": "relaxed structure and formation energy", "method": {"name": "r²SCAN", "program": "dft", "known_error": "On compounds of Pa to Cm in our tests, with or without rVV10, it missed over 50 measured formation enthalpies by 0.07 to 0.08 eV per atom and 147 volumes by 2.2% on average."}, "notes": ["DFT took every step of the relaxation. No distortion of lower symmetry was looked for, except any that an order of spins or orbitals brings, so the crystal may be unstable against one.", "The values with spin–orbit coupling rest on a further run, with no atom moved and the spins started along c. All the others leave it out. With Pa to Cm we haven't tested the coupling's effect on the formation energy against measurement, and it can differ much between functionals and between programs.", "The hull is built from a list of measured and predicted phases of these elements, in the same method. Most of those were relaxed by a learned potential and then loosely by DFT, which in a few left the potential's cell as it was.", "In our tests the cohesive energies of Th to Cm missed by up to 1 eV per atom.", "The density takes Am's mass number as 243.", "A label such as O1 counts that element's sites, in the structure's order.", "Our list of phases has no other structure of this formula, so none was compared.", "Nearly all the compounds of Am from which the hull is built are copies of like elements' compounds, so a missing competing phase is likelier than usual.", "A partly filled 5f shell has several states in r²SCAN, and a calculation can end in one that is up to 0.1 eV per atom above the lowest, with another gap and another ranking of the magnetic orders. In our tests against measurement, r²SCAN bound trivalent americium too weakly, by about 0.8 eV for each Am atom, and tetravalent by 0.4. So it can make americium divalent where it really isn't.", "The moments on americium are the spins alone, without the orbital moment, which opposes the spin and is usually as large or larger. The real moments on americium, and their order, may be quite different, or they may vanish.", "Americium has no stable isotope, so this crystal is radioactive.", "Its gap is called direct or indirect in the zone of the magnetic cell, which is twice as large as the crystal's primitive cell and folds its bands. r²SCAN puts the filled 5f levels of americium too high and the empty ones too low, so the real gap may be much wider than r²SCAN's, as it was by 1.5 to 2 eV in our tests of three dioxides.", "With spin–orbit coupling a gap in r²SCAN is usually too narrow, so it needn't be nearer the real one than the gap without.", "r²SCAN can choose the wrong magnetic order, or give one to a crystal that really has none."], "caution": "Some of these results are doubtful; see the notes after them.", "structure": {"cell": {"a": 4.337, "c": 13.181}, "sites": [["K", "2a", 0, 0, 0], ["Ba", "2a", 0, 0, 0.2938], ["Am", "2a", 0, 0, 0.6428], ["O", "2a", 0, 0, 0.4901], ["O", "2a", 0, 0, 0.7981], ["O", "4b", 0, 0.5, 0.153]], "relaxed_in": "r²SCAN", "before_relaxation": {"source": "a guess, made by putting other elements into another crystal's structure, with its cell estimated from like compounds, by learned potentials and a fit to DFT's volumes", "left_out_as_compressed": true, "compared_with": "the relaxed cell, which is over 3% larger"}}, "values": {"formation_energy_eV_per_atom": -2.626, "energy_above_hull_meV_per_atom": 0, "cohesive_energy_eV_per_atom": 4.99, "band_gap_eV": 1.3, "gap_is_direct": false, "least_direct_gap_eV": 1.33, "density_g_per_cm3": 6.48, "volume_Å3_per_atom": 17.71, "magnetic_order": "antiferromagnetic", "kind_of_order_is_decided_in_this_method": true, "net_moment_μB_per_formula_unit": 0.0, "formation_energy_with_spin_orbit_eV_per_atom": -2.712, "band_gap_with_spin_orbit_eV": 1.05, "dimensions_of_bonding": 3, "is_polar": true, "nearest_neighbours_Å": {"Am–O": 2.01, "Ba–O": 2.59, "K–O": 2.66}, "neighbours": {"K": "9 O (1 at 2.66, 4 at 2.96 and 4 at 3.07 Å)", "Ba": "9 O (1 at 2.59, 4 at 2.85 and 4 at 3.07 Å)", "Am": "6 O (1 at 2.01, 1 at 2.05 and 4 at 2.17 Å) [AmO₆ octahedron, angles 86 to 94°]", "O1": "1 Am at 2.01 Å, 1 Ba at 2.59 Å and 4 K at 3.07 Å", "O2": "1 Am at 2.05 Å, 1 K at 2.66 Å and 4 Ba at 3.07 Å", "O3": "2 Am at 2.17 Å (173° apart), 2 Ba at 2.85 Å and 2 K at 2.96 Å"}, "shortest_distances_of_other_pairs_Å": {"K–Am": 3.6, "Ba–Am": 3.66, "K–Ba": 3.87}, "lowest_mixture_of_other_formulas": [{"formula": "K2BaAm2O7", "space_group": "I4/mmm", "share_of_atoms": 0.571, "formation_energy_eV_per_atom": -2.551, "structure_is_by_analogy": true}, {"formula": "K3Ba2AmO6", "space_group": "C2/m", "share_of_atoms": 0.191, "formation_energy_eV_per_atom": -2.372, "structure_is_by_analogy": true}, {"formula": "Ba3AmO6", "space_group": "P2_1/c", "share_of_atoms": 0.159, "formation_energy_eV_per_atom": -2.779, "structure_is_by_analogy": true}, {"formula": "BaAmO3", "space_group": "R-3c", "share_of_atoms": 0.079, "formation_energy_eV_per_atom": -3.08, "structure_is_by_analogy": true}], "energy_above_that_mixture_meV_per_atom": -31}, "notes_on_the_results": {"notes": ["One compound that might be among its lowest competing phases, Ba₁₇Am₁₁O₄₂ (structure by analogy, space group P-1, with 70 atoms in its primitive cell), went uncalculated, so the energy above the hull may be too low.", "Through its 9 O, Ba shares faces with 4 Ba and 4 Am, and corners with 4 Ba and 1 Am. Through its 6 O, Am shares faces with 4 Ba, and corners with 1 Ba and 4 Am (Am–O–Am 173°). That count leaves out K.", "The formation energy is relative to bcc K, bcc Ba, distorted double hcp Am (antiferromagnetic in r²SCAN, unlike the real metal) and O₂ molecules.", "The relaxed crystal is itself among the listed phases, one built by analogy with a form of KBaUO₄."]}, "run_times": {"relaxation_and_ground_state": ["r²SCAN single point, 8 runs (spin-polarised): from 11 s (7 atoms, 72 k-points) to 54 s (14 atoms, 64 k-points, light settings) on 4 vCPUs, summing to 4.2 min.", "r²SCAN single point, 4 runs (14 atoms, spin-polarised): from 17 s (50 k-points, light settings) to 45 s (144 k-points) on 16 vCPUs (Intel Xeon), summing to 2.1 min.", "r²SCAN relaxation (7 atoms, 147 k-points, spin-polarised, 7 steps): 1.9 min on 4 vCPUs (Intel Xeon).", "r²SCAN relaxation (14 atoms, 36 k-points, spin-polarised, 7 steps): 54 s on 16 vCPUs (Intel Xeon).", "r²SCAN single point with band energies, 3 runs (14 atoms, 144 k-points, spin-polarised): from 39 s (bands at 7 k-points) to 91 s (bands at 32 k-points) on 16 vCPUs (Intel Xeon), summing to 3.3 min.", "r²SCAN single point with band energies (14 atoms, 36 k-points, bands at 11 k-points, spin-polarised): 91 s on 4 vCPUs (Intel Xeon).", "r²SCAN+SOC single point with band energies, 2 runs (14 atoms, 36 k-points): 34 s (bands at 11 k-points) and 4.5 min (with a search for the band edges over many further k-points) on 16 vCPUs.", "Together these used 3.6 vCPU-hours."]}}